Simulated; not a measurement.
{"formula": "Ti3NbIr2", "space_group": "Cmmm", "property": "relaxed structure and formation energy", "method": {"name": "r²SCAN", "program": "dft", "known_error": "On alloys and other crystals with few anions or none in our tests, it missed measured formation enthalpies by 0.05 eV per atom and volumes by 1.5% on average. Its competing phases and elements may have used any of our builds. Put on one zero, their energies agreed within 0.13 meV per atom in nine of ten, but about one magnetic run in fifty ended in another state."}, "notes": ["A learned potential took the relaxation's first steps, and DFT finished it. No distortion of lower symmetry was looked for, except any that an order of spins or orbitals brings, so the crystal may be unstable against one.", "In our tests the cohesive energies of 22 transition metals missed by 0.4 eV per atom on average, and a compound carries its elements' errors in proportion.", "The states at the Fermi level are averaged over about 0.1 eV.", "A label such as Ti1 counts that element's sites, in the structure's order.", "The formation energy is relative to ω-Ti (lower in r²SCAN than its usual form), bcc Nb and fcc Ir.", "Our list of phases has no other structure of this formula, so none was compared."], "values": {"formation_energy_eV_per_atom": -0.738, "energy_above_hull_meV_per_atom": 3, "cohesive_energy_eV_per_atom": 6.53, "band_gap_eV": 0.0, "states_at_fermi_level_per_eV_per_atom": 0.46, "unenhanced_sommerfeld_coefficient_mJ_per_K2_per_mol_of_atoms": 1.09, "density_g_per_cm3": 11.19, "volume_Å3_per_atom": 15.36, "magnetic_order": "none", "formation_energy_with_spin_orbit_eV_per_atom": -0.736, "band_gap_with_spin_orbit_eV": 0.0, "states_at_fermi_level_with_spin_orbit_per_eV_per_atom": 0.46, "dimensions_of_bonding": 3, "is_polar": false, "nearest_neighbours_Å": {"Ti–Ir": 2.68, "Ti–Nb": 2.71}, "neighbours": {"Ti1": "4 Nb at 2.71 Å, 4 Ir at 2.74 Å and 6 Ti (2 at 3.07 and 4 at 3.18 Å)", "Ti2": "6 Ir (2 at 2.68 and 4 at 2.71 Å), 2 Nb at 2.74 Å and 6 Ti (2 at 3.07, 2 at 3.13 and 2 at 3.18 Å)", "Nb": "8 Ti (4 at 2.71 and 4 at 2.74 Å), 2 Nb at 3.07 Å and 4 Ir at 3.18 Å", "Ir": "8 Ti (2 at 2.68, 4 at 2.71 and 2 at 2.74 Å), 4 Ir (2 at 3.07 and 2 at 3.13 Å) and 2 Nb at 3.18 Å"}, "lowest_mixture_of_other_formulas": [{"formula": "Ti2Ir", "space_group": "I4/mmm", "share_of_atoms": 0.429, "formation_energy_eV_per_atom": -0.781, "structure_is_by_analogy": true}, {"formula": "Ti6NbIr5", "space_group": "Immm", "share_of_atoms": 0.286, "formation_energy_eV_per_atom": -0.864, "structure_is_by_analogy": true}, {"formula": "TiNb2Ir", "space_group": "Ama2", "share_of_atoms": 0.286, "formation_energy_eV_per_atom": -0.559, "structure_is_from": "OQMD"}], "energy_above_that_mixture_meV_per_atom": 3}, "structure": {"cell": {"a": 4.464, "b": 13.468, "c": 3.065}, "sites": [["Ti", "2a", 0, 0, 0], ["Ti", "4i", 0, 0.3316, 0], ["Nb", "2c", 0.5, 0, 0.5], ["Ir", "4j", 0, 0.1685, 0.5]], "relaxed_in": "r²SCAN", "before_relaxation": {"source": "a calculated one from the Alexandria database", "space_group": "Cmmm", "cell": {"a": 4.486, "b": 13.536, "c": 3.074}, "sites": [["Ti", "2a", 0, 0, 0], ["Ti", "4i", 0, 0.3317, 0], ["Nb", "2c", 0.5, 0, 0.5], ["Ir", "4j", 0, 0.1683, 0.5]]}}, "notes_on_the_results": {"notes": ["The values with spin–orbit coupling rest on a further run, with no atom moved. All the others leave it out. The coupling's change in the states at the Fermi level is only rough, above all near a band's edge, since its tetrahedra aren't corrected for the bands' curvature.", "The hull is built from a list of measured and predicted phases of these elements, in the same method. Most of those were relaxed by a learned potential and then loosely by DFT, which in a few left the potential's cell as it was. Where a further search of such a phase's structure and magnetic order ended lower and lowers the hull, that result counts.", "The relaxed crystal is itself among the listed phases, one from Alexandria.", "No lower state came from starting with parallel or opposed spins."]}, "run_times": {"relaxation_and_ground_state": ["The learned potential PET-MAD, first guess at the structure, which DFT may not use (6 atoms): 11 s on 4 vCPUs (AMD EPYC).", "r²SCAN single point, 9 runs: from 11 s (6 atoms, 96 k-points, spin-polarised) to 39 s (12 atoms, 168 k-points, spin-polarised, light settings) on 4 vCPUs (AMD EPYC), summing to 2.8 min.", "r²SCAN single point, 2 runs (12 atoms, spin-polarised, light settings): 14 s (192 k-points) and 15 s (168 k-points) on 16 vCPUs (AMD EPYC).", "r²SCAN relaxation (6 atoms, 384 k-points, 5 steps): 19 s on 4 vCPUs (AMD EPYC).", "r²SCAN relaxation (6 atoms, 972 k-points, 4 steps): 13 s on 16 vCPUs (AMD EPYC).", "r²SCAN single point with band energies (6 atoms, 486 k-points, bands at 382 k-points): 11 s on 16 vCPUs (AMD EPYC).", "r²SCAN single point with density of states (6 atoms, 256 k-points, 2,048-point k-mesh for the density of states): 26 s on 4 vCPUs (AMD EPYC).", "r²SCAN+SOC single point with density of states (6 atoms, 256 k-points, 2,048-point k-mesh for the density of states): 23 s on 16 vCPUs (AMD EPYC).", "Together these used 35 vCPU-minutes."]}}